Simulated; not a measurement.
{"formula": "K6VBr8", "space_group": "Fm-3m", "property": "electric field gradients and quadrupole couplings", "method": {"name": "r²SCAN+U+rVV10 (U = 1 eV on V)", "program": "dft", "known_error": "In our tests on 74 crystals, none a known magnet or with a U, 83 quadrupole couplings lay typically 10% from the measured ones, but small ones can be far off, and in four salts with nearly degenerate d orbitals Fe's Mössbauer splittings were mostly 1.6 to 3 times too large."}, "notes": ["The gradients are for atoms at rest. Vzz is the tensor's principal value of largest size. A coupling is the size of eQVzz/h, for the isotope's tabulated quadrupole moment Q (Stone, IAEA, INDC(NDS)-0833, 2021). A site's number counts its element's sites in the structure's order.", "The gradients are those of the magnetic state, whose order, uneven filling of the orbitals or slight distortion can give a site a gradient or an asymmetry that the structure's symmetry forbids. Where it makes a site's atoms differ, the largest is given. An NQR line leaves out the hyperfine field of that order, which would split it.", "The remaining notes are on the crystal's structure and ground state.", "In our tests on five chlorides and bromides, the gap in r²SCAN with a U was up to 1.5 eV too narrow.", "r²SCAN+U+rVV10 can choose the wrong magnetic order, or give one to a crystal that really has none."], "caution": "The crystal's structure or ground state is in some doubt; see the notes after the results.", "values": {"sites": {"K": {"Vzz_1e21_V_per_m2": 1.25, "asymmetry": 0.59, "isotope": "39K", "quadrupole_coupling_size_MHz": 1.82, "highest_NQR_line_MHz": 0.96}, "V": {"Vzz_1e21_V_per_m2": 0.0}, "Br1": {"Vzz_1e21_V_per_m2": 0.0}, "Br2": {"Vzz_1e21_V_per_m2": 10.8, "asymmetry": 0.0, "Vzz_axis": "along ⟨100⟩ (towards a neighbouring V)", "isotope": "79Br", "quadrupole_coupling_size_MHz": 80.9, "highest_NQR_line_MHz": 40.5}}}, "structure": {"cell": {"a": 12.889}, "sites": [["K", "24d", 0, 0.25, 0.25], ["V", "4a", 0, 0, 0], ["Br", "8c", 0.25, 0.25, 0.25], ["Br", "24e", 0.2103, 0, 0]], "relaxed_in": "r²SCAN+U+rVV10 (U = 1 eV on V)", "starting_structure": "a calculated one, made by putting other elements into a structure from the Materials Project or the Crystallography Open Database and relaxing it with the learned potential PET-OMat"}, "ground_state": {"method": "r²SCAN+U+rVV10", "program": "dft", "energy_above_hull_meV_per_atom": 25, "magnetic_order": "ferromagnetic", "kind_of_order_is_decided_in_this_method": false}, "notes_on_the_results": {"notes": ["By Löwdin's projections, Br2's p orbital along the axis of Vzz holds 1.84 electrons, and the two across it 1.93 each on average. These counts move charge from anions to cations, so they compare only between sites with like neighbours, and to about 0.03 electron. In our tests an imbalance of under 0.2 electron followed the gradient poorly.", "The remaining notes are on the crystal's structure and ground state.", "The magnetic order is undecided, since the lowest states are too close to rank with confidence. The spins lie 9.1 Å or more apart and hardly couple, so they would be paramagnetic at all but the lowest temperatures.", "The gap depends on the order: in r²SCAN+U+rVV10 and on the same k-points, another state, with opposed spins and no net moment, has a gap that is 0.07 eV wider."]}, "run_times": {"this_property": ["r²SCAN+U+rVV10 single point with electric field gradients (15 atoms, 4×4×4 k-mesh, spin-polarised): 87 s on 4 vCPUs (Intel Xeon).", "r²SCAN+U+rVV10 single point (15 atoms, 4×4×4 k-mesh, spin-polarised): 89 s on 4 vCPUs (Intel Xeon).", "Together these used 12 vCPU-minutes."]}}